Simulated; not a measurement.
{"about": "The threshold displacement energy is the least kinetic energy that one atom of a crystal has to be given for a defect to be left behind. It decides which ions and electrons damage the crystal in plasma etching, ion implantation and electron microscopy, and it depends strongly on the direction of the kick.", "case": "O, bonded to 3 Hf, in HfO2 (monoclinic baddeleyite structure), kicked in one direction (random direction 6, along [0.56 1 0.7], 55° from pointing at a bonded neighbour)", "series": ["Displacing O, bonded to 3 Hf, in HfO2 (monoclinic baddeleyite structure), as the kick's direction (indexed in axes of about 5.1, 5.2 and 5.3 Å, with β = 99°) changes", "Displacing an atom X, bonded to 3 A, in crystals AX2 of the monoclinic baddeleyite structure, with the kick's direction fixed (random direction 6, along [0.56 1 0.7], 55° from pointing at a bonded neighbour), as the crystal changes"], "method": "Born–Oppenheimer molecular dynamics in r²SCAN, in VASP (plane waves to 400 eV, the PAW files Hf_pv, O_GW_new, the Γ point alone, no spin, and Gaussian smearing of 0.1 eV), in a cell of 192 atoms at the lattice constants of r²SCAN. One atom of the relaxed crystal is given the kick, and our own velocity Verlet integrator moves the atoms on VASP's forces. Friction on the half of the atoms that lie farthest from the kick stands in for the rest of the crystal. A trajectory ends once every atom is back on a site of its own element, though not necessarily its first one, or once the damage has stopped changing. What is left is then relaxed, and counts as damage if an atom is still out of place and the cell lies over 0.5 eV above the perfect one. The kick is raised in strides of 20%, or more while no atom gets far, and the first stride that leaves damage is halved. Where an atom first went over 1.8 bonds and came back, at under two thirds of the threshold, the kicks 9.5% on either side are tried too.", "limits": "The nuclei are classical and start at rest, with no thermal or zero-point motion, which would blur the threshold. The electrons stay in their lowest state without spin, so excited states and doping play no part. The cell as a whole is neutral, though a vacancy and an interstitial in it can take opposite charges. Damage counts as lasting if it's still there at the end, however small the barrier to its healing, so much of it may not survive at room temperature. A stronger kick doesn't always leave more damage, and a narrow window of damage can be missed between the kicks that were tried, or below them.", "tests_of_the_method": "The cell's size, the friction and the rules for ending a trajectory were tested without DFT, on 180 thresholds in eight classical models of Si, diamond, SiC, GaN, CdTe, quartz and MgO, against longer runs in cells of about 4,000 atoms with no friction, and with the damage relaxed in both. Of the thresholds for any damage, 60% were the same and 86% within 20%, but 8% differed by over a factor of 1.5, and those for a vacancy and an interstitial did about as well. In the same models a search in steps of 9.5% found a lower window of damage in a tenth of the cases, a median 30% lower. The PAW files' errors at short range are from two free atoms' energy in r²SCAN, in VASP at 400 eV, less that with all electrons, in PySCF. Of 24 relaxed vacancy–interstitial pairs that were drawn at random (in Al2O3, AlN, GaAs, Ge, MgO, Si3N4, SiC, SiGe, SiO2), and run for 0.5 ps at about 250 K, 24 lasted. ", "lab_check": "In oxides this method missed its check against measurements. It sets r²SCAN's least threshold for a vacancy and an interstitial, over 10 to 16 directions, against one study's least threshold for each atom, as measured by irradiation with electrons: Al in Al2O3, 16.4 against 18 eV (−9%, Radiation Effects 74, 181 (1983)); O in Al2O3, 21.6 against 76 eV (−72%, Radiation Effects 74, 181 (1983)); O in MgO, 19.7 against 49 eV (−60%, J. Chem. Phys. 90, 807 (1989)). Other measurements for O in Al2O3 run from 40 to 90 eV. The median error is 60%, against a pass mark of 25%. Of the 3 pairs whose measured values differ by a factor of 1.5 or more, 3 are in the right order, against a mark of 80%, and the error in their log ratios is 81% of those ratios' size, against a mark of 50%. That is 3 of the 6 atoms that were planned, and the rest were left out for their cost and their little use in chips. Our damage may be among any element and has to last only a picosecond or less, whereas a measurement is put down to one element, and sees only defects that last far longer. The cause of the miss isn't known. These lowest pairs were each run for 0.5 ps at about 280 K and at 890 K. That of O in Al2O3 healed in one of its two runs, but the next lowest, at 23.7 eV, lasted, as did the other two.", "crystal_in_r²SCAN": {"name": "HfO2 (monoclinic baddeleyite structure)", "axes_in_which_directions_are_indexed_Å": {"a": [5.091, 0.0, -0.01], "b": [0.0, 5.159, 0.0], "c": [-0.857, 0.0, 5.198]}, "volume_per_atom_Å³": 11.37, "masses_Da": {"Hf": 178.49, "O": 16.0}, "shortest_distance_between_the_supercell's_images_Å": 13.4, "the_struck_atom's_bonds_Å": {"Hf": [2.03, 2.04, 2.13]}, "the_struck_atom's_Bader_charge": -1.28, "mean_Bader_charges": {"Hf": 2.63, "O": -1.32}}, "direction": {"name": "random direction 6, along [0.56 1 0.7], 55° from pointing at a bonded neighbour", "unit_vector": [0.335, 0.77, 0.543], "atoms_near_its_line": [{"element": "Hf", "ahead_Å": 1.15, "aside_Å": 1.67}, {"element": "O", "ahead_Å": 1.93, "aside_Å": 1.99}, {"element": "O", "ahead_Å": 2.7, "aside_Å": 0.79}, {"element": "Hf", "ahead_Å": 3.48, "aside_Å": 1.23}, {"element": "O", "ahead_Å": 4.33, "aside_Å": 1.51}, {"element": "O", "ahead_Å": 4.63, "aside_Å": 1.78}]}, "threshold_displacement_energy_in_r²SCAN": {"for_any_lasting_damage": {"eV": 34.2, "between_eV": [32.6, 35.7]}, "for_a_vacancy_and_an_interstitial": {"eV": 34.2, "between_eV": [32.6, 35.7]}, "about": "Each is the middle of the two kicks that it lies between. The second needs an empty site: one that is left over when as many sites as possible are each given an atom of their own, within 0.8 of their shortest bond, or 0.65 for an atom of another element that has a nearer site. The second is usually sought up to three times the first, or 153 eV. The first also counts switched bonds and swapped atoms, if they cost over 0.5 eV. Either counts damage among any of the crystal's elements, and not only the struck one."}, "kicks_tried_in_r²SCAN": [{"kick_eV": 11.9, "outcome": "no damage: the crystal healed", "farthest_move_of_the_struck_atom_Å": 1.71, "most_kinetic_energy_of_another_atom_eV": 2.6, "fs": 90, "steps": 39, "drift_in_energy_as_percent_of_the_kick": 0.9}, {"kick_eV": 14.3, "outcome": "no damage: the crystal healed", "farthest_move_of_the_struck_atom_Å": 1.98, "most_kinetic_energy_of_another_atom_eV": 3.5, "fs": 128, "steps": 52, "drift_in_energy_as_percent_of_the_kick": 0.9}, {"kick_eV": 17.2, "outcome": "no damage: the crystal healed", "farthest_move_of_the_struck_atom_Å": 2.51, "most_kinetic_energy_of_another_atom_eV": 4.0, "fs": 283, "steps": 100, "drift_in_energy_as_percent_of_the_kick": 1.7}, {"kick_eV": 20.6, "outcome": "no damage: the crystal healed", "farthest_move_of_the_struck_atom_Å": 3.1, "most_kinetic_energy_of_another_atom_eV": 3.7, "fs": 306, "steps": 115, "drift_in_energy_as_percent_of_the_kick": 0.9}, {"kick_eV": 24.8, "outcome": "no damage: the crystal healed", "farthest_move_of_the_struck_atom_Å": 3.43, "most_kinetic_energy_of_another_atom_eV": 3.5, "fs": 296, "steps": 123, "drift_in_energy_as_percent_of_the_kick": 1.1}, {"kick_eV": 29.7, "outcome": "no damage: the crystal healed", "farthest_move_of_the_struck_atom_Å": 3.7, "most_kinetic_energy_of_another_atom_eV": 4.3, "fs": 311, "steps": 135, "drift_in_energy_as_percent_of_the_kick": 0.8}, {"kick_eV": 32.6, "outcome": "no damage: the crystal healed", "farthest_move_of_the_struck_atom_Å": 3.97, "most_kinetic_energy_of_another_atom_eV": 4.8, "fs": 345, "steps": 137, "drift_in_energy_as_percent_of_the_kick": -0.6}, {"kick_eV": 35.7, "outcome": "damage (empty sites: 1 O; atoms between sites or sharing one: 1 O; atoms that are shifted, but keep their neighbours: 1 O)", "farthest_move_of_the_struck_atom_Å": 6.95, "most_kinetic_energy_of_another_atom_eV": 5.3, "stored_energy_eV": 4.93, "fs": 639, "steps": 225, "drift_in_energy_as_percent_of_the_kick": 0.9}], "course_of_the_weakest_damaging_kick_in_r²SCAN": {"kick_eV": 35.7, "columns": ["fs", "the struck atom's distance from its site, Å", "its kinetic energy, eV", "the cell's potential energy, eV"], "rows": [[2.71, 0.56, 33.73, 1.99], [3.8, 0.78, 32.05, 3.65], [5.48, 1.1, 28.96, 6.64], [8.44, 1.62, 24.1, 10.89], [12.36, 2.25, 19.64, 13.78], [18.39, 2.99, 12.08, 17.93], [27.45, 3.71, 8.34, 19.48], [41.53, 4.57, 4.48, 21.21], [62.5, 5.81, 1.67, 23.78], [93.56, 6.2, 0.36, 24.69], [140.06, 6.34, 0.28, 20.01], [208.1, 6.18, 0.11, 18.83], [313.09, 6.93, 0.22, 16.05], [470.59, 6.57, 0.11, 12.64]], "highest_potential_energy": {"eV": 24.87, "as_percent_of_the_kick": 70, "fs": 99.1, "the_struck_atom's_distance_from_its_site_Å": 6.15}, "most_kinetic_energy_of_another_atom": {"element": "O", "eV": 5.29, "fs": 22.9}, "closest_approaches_Å": {"Hf–Hf": 2.94, "Hf–O": 1.52, "O–O": 1.22}, "error_of_the_PAW_files_for_two_free_atoms_that_close_as_percent_of_the_kick": {"Hf–O": 0.1, "O–O": 0.3}}, "what_it_leaves_in_r²SCAN": {"kick_eV": 35.7, "the_struck_atom_ends": "between sites, 6.7 Å from its start", "empty_sites": [{"element": "O", "from_the_struck_atom's_site_Å": 0.0}], "atoms_out_of_place": 2, "those_atoms": [{"atom": "the struck O (number 8)", "moved_Å": 6.67, "nearest_site": "O", "from_that_site_Å": 1.33, "from_the_nearest_empty_site_or_its_periodic_image_Å": 6.67, "neighbours_Å": [["Hf", 2.04], ["Hf", 2.08], ["Hf", 2.27]]}, {"atom": "another O (number 56)", "moved_Å": 1.1, "nearest_site": "O", "from_that_site_Å": 1.1, "from_the_nearest_empty_site_or_its_periodic_image_Å": 6.46, "neighbours_Å": [["Hf", 2.1], ["Hf", 2.2], ["Hf", 2.22], ["Hf", 2.37]], "note": "It keeps the neighbours that it started with."}], "atoms_that_took_a_like_atom's_site": 0, "stored_energy_eV": 4.93, "stored_as_percent_of_the_kick": 14}, "energies_by_method": {"about": "Single points in VASP, without spin, on the r²SCAN structures from the kick of 35.7 eV, each less the perfect cell's energy in the same method. They show how far the methods agree on the energies behind the threshold, and aren't thresholds themselves.", "potential_energy_of_its_highest_frame": {"r²SCAN": {"eV": 24.87}, "PBEsol": {"eV": 23.65, "percent_over_r²SCAN": -4.9}, "RPBE": {"eV": 24.37, "percent_over_r²SCAN": -2.0}, "HSE06": {"eV": 25.19, "percent_over_r²SCAN": 1.3}, "with_other_settings": {"r²SCAN on four k-points": {"eV": 24.88, "percent_over_r²SCAN": 0.1}}, "the_methods_agree_on_its_sign": true}, "energy_stored_in_the_relaxed_damage": {"r²SCAN": {"eV": 4.93}, "PBEsol": {"eV": 4.76, "percent_over_r²SCAN": -3.5}, "RPBE": {"eV": 4.81, "percent_over_r²SCAN": -2.4}, "HSE06": {"eV": 5.11, "percent_over_r²SCAN": 3.5}, "with_other_settings": {"r²SCAN on four k-points": {"eV": 4.93, "percent_over_r²SCAN": 0.0}}, "the_methods_agree_on_its_sign": true}, "spin": "In r²SCAN, a start from parallel moments on the atoms around the damage finds no lower state with spin."}, "projectiles_from_r²SCAN's_threshold_for_any_damage": {"about": "The least energy with which each could hand a free atom of this element 34.2 eV, in one head-on collision. These aren't a real ion's thresholds: it loses energy on its way in and pushes on several atoms at once, but in a compound can hand on more by way of another element's atom.", "ions_eV": {"H": 153.0, "He": 53.4, "B": 35.5, "F": 34.5, "Ar": 41.9, "As": 59.0, "Xe": 88.3}, "electron_keV": 207.0}, "structures": {"about": "Lengths are in Å, positions are Cartesian, and atoms are counted from 0.", "primitive_cell": {"symbols": ["Hf", "Hf", "Hf", "Hf", "O", "O", "O", "O", "O", "O", "O", "O"], "cell": [[5.0915, 0.0, -0.0104], [0.0, 5.1587, 0.0], [-0.8572, 0.0, 5.1976]], "positions": [[0.4599, 0.216, 4.1151], [3.7744, 4.9427, 1.0721], [3.3457, 2.7954, 3.6709], [0.8885, 2.3634, 1.5163], [0.2476, 3.8289, 0.1092], [3.9866, 1.3299, 5.078], [4.4152, 1.2495, 2.4792], [-0.181, 3.9092, 2.708], [2.0543, 0.856, 0.8077], [2.1799, 4.3027, 4.3795], [2.6085, 3.4354, 1.7807], [1.6257, 1.7234, 3.4065]]}, "struck_atom_of_the_primitive_cell": 8, "supercell_in_primitive_vectors": [[2, 0, 2], [1, -1, -2], [2, 2, 0]], "struck_atom_of_the_supercell": {"number": 8, "starts_at": [2.055, 0.856, 0.809]}, "supercell_after_the_kick_of_35.7_eV": {"symbols": ["Hf", "Hf", "Hf", "Hf", "O", "O", "O", "O", "O", "O", "O", "O", "Hf", "Hf", "Hf", "Hf", "O", "O", "O", "O", "O", "O", "O", "O", "Hf", "Hf", "Hf", "Hf", "O", "O", "O", "O", "O", "O", "O", "O", "Hf", "Hf", "Hf", "Hf", "O", "O", "O", "O", "O", "O", "O", "O", "Hf", "Hf", "Hf", "Hf", "O", "O", "O", "O", "O", "O", "O", "O", "Hf", "Hf", "Hf", "Hf", "O", "O", "O", "O", "O", "O", "O", "O", "Hf", "Hf", "Hf", "Hf", "O", "O", "O", "O", "O", "O", "O", "O", "Hf", "Hf", "Hf", "Hf", "O", "O", "O", "O", "O", "O", "O", "O", "Hf", "Hf", "Hf", "Hf", "O", "O", "O", "O", "O", "O", "O", "O", "Hf", "Hf", "Hf", "Hf", "O", "O", "O", "O", "O", "O", "O", "O", "Hf", "Hf", "Hf", "Hf", "O", "O", "O", "O", "O", "O", "O", "O", "Hf", "Hf", "Hf", "Hf", "O", "O", "O", "O", "O", "O", "O", "O", "Hf", "Hf", "Hf", "Hf", "O", "O", "O", "O", "O", "O", "O", "O", "Hf", "Hf", "Hf", "Hf", "O", "O", "O", "O", "O", "O", "O", "O", "Hf", "Hf", "Hf", "Hf", "O", "O", "O", "O", "O", "O", "O", "O", "Hf", "Hf", "Hf", "Hf", "O", "O", "O", "O", "O", "O", "O", "O"], "cell": [[8.4685, 0.0, 10.3744], [6.806, -5.1587, -10.4056], [10.183, 10.3175, -0.0208]], "positions": [[0.46, 0.22, 4.12], [3.81, 4.94, 1.06], [3.35, 2.76, 3.65], [0.76, 2.55, 1.61], [0.17, 3.88, 0.12], [3.98, 1.31, 5.05], [4.42, 1.18, 2.46], [-0.19, 3.93, 2.73], [6.72, 5.49, 1.94], [2.14, 4.22, 4.35], [2.61, 3.32, 1.67], [1.71, 1.54, 3.18], [6.44, 0.23, -1.12], [9.71, 4.93, -4.16], [9.28, 2.86, -1.49], [6.84, 2.39, -3.69], [6.19, 3.84, -5.11], [9.89, 1.34, -0.14], [10.35, 1.25, -2.75], [5.74, 3.92, -2.52], [8.05, 0.91, -4.43], [8.02, 4.29, -0.71], [8.49, 3.53, -3.36], [7.57, 1.74, -1.79], [5.57, 0.21, 4.1], [8.56, 5.1, 1.14], [8.46, 2.77, 3.66], [6.02, 2.37, 1.5], [5.33, 3.78, 0.07], [9.05, 1.31, 5.08], [9.51, 1.23, 2.48], [4.83, 3.83, 2.68], [7.09, 0.77, 0.82], [7.33, 4.3, 4.35], [7.82, 3.24, 1.71], [6.7, 1.74, 3.42], [4.72, 0.2, 9.3], [8.01, 4.95, 6.26], [7.57, 2.81, 8.87], [5.13, 2.37, 6.68], [4.5, 3.8, 5.26], [8.55, 1.31, 10.38], [8.61, 1.2, 7.68], [4.08, 3.91, 7.87], [6.27, 0.84, 5.99], [6.36, 4.3, 9.55], [6.87, 3.41, 6.98], [5.9, 1.7, 8.59], [5.67, 5.39, 3.95], [8.89, 10.1, 1.11], [8.44, 8.02, 3.74], [6.13, 7.44, 1.53], [5.37, 8.96, 0.09], [9.08, 6.5, 5.09], [9.48, 6.5, 2.49], [4.92, 9.08, 2.68], [7.55, 6.78, 0.13], [7.34, 9.61, 4.39], [7.7, 8.7, 1.89], [6.61, 7.18, 3.66], [11.46, 0.25, -1.13], [14.8, 4.98, -4.12], [14.38, 2.8, -1.56], [11.94, 2.33, -3.74], [11.29, 3.83, -5.11], [15.01, 1.35, -0.14], [15.47, 1.24, -2.73], [10.86, 3.88, -2.51], [13.08, 0.79, -4.41], [13.22, 4.29, -0.84], [13.67, 3.42, -3.47], [12.67, 1.72, -1.84], [10.62, 0.22, 4.11], [13.96, 4.93, 1.04], [13.5, 2.8, 3.64], [11.0, 2.44, 1.49], [10.41, 3.85, 0.08], [14.16, 1.34, 5.07], [14.57, 1.25, 2.47], [9.97, 3.96, 2.72], [12.19, 0.91, 0.76], [12.34, 4.31, 4.36], [12.75, 3.46, 1.76], [11.78, 1.74, 3.4], [9.71, 0.06, 9.17], [13.07, 4.92, 6.24], [12.64, 2.77, 8.85], [10.18, 2.35, 6.72], [9.59, 3.82, 5.32], [13.28, 1.28, 10.26], [13.74, 1.27, 7.65], [9.14, 3.89, 7.92], [11.35, 0.85, 6.02], [11.51, 4.31, 9.53], [11.9, 3.41, 6.96], [10.91, 1.67, 8.66], [11.49, 5.35, -1.09], [14.8, 10.12, -4.12], [14.36, 7.94, -1.55], [11.89, 7.5, -3.68], [11.27, 8.97, -5.09], [15.05, 6.47, -0.15], [15.45, 6.45, -2.72], [10.78, 8.98, -2.5], [13.08, 6.02, -4.37], [13.18, 9.53, -0.7], [13.6, 8.64, -3.38], [12.66, 6.89, -1.79], [10.62, 5.39, 4.09], [14.19, 10.0, 1.08], [13.52, 7.96, 3.64], [11.08, 7.52, 1.5], [10.47, 9.02, 0.15], [14.16, 6.47, 5.02], [14.62, 6.4, 2.44], [10.03, 9.11, 2.72], [12.31, 6.07, 0.79], [12.32, 9.4, 4.41], [12.77, 8.74, 1.8], [11.83, 6.86, 3.36], [9.79, 5.38, 9.3], [13.11, 10.1, 6.25], [12.7, 7.96, 8.86], [10.22, 7.53, 6.72], [9.59, 9.01, 5.32], [13.36, 6.43, 10.25], [13.71, 6.44, 7.62], [9.14, 9.08, 7.89], [11.39, 6.04, 5.99], [11.54, 9.46, 9.54], [11.93, 8.63, 6.99], [10.96, 6.9, 8.61], [15.74, 0.26, 4.11], [19.1, 4.9, 1.04], [18.66, 2.76, 3.61], [16.17, 2.36, 1.48], [15.55, 3.83, 0.07], [19.28, 1.3, 5.01], [19.64, 1.26, 2.42], [15.08, 3.88, 2.65], [17.31, 0.8, 0.79], [17.43, 4.21, 4.36], [17.88, 3.43, 1.73], [16.91, 1.7, 3.35], [16.62, 5.37, -1.12], [19.96, 10.11, -4.2], [19.5, 7.96, -1.57], [17.04, 7.55, -3.71], [16.37, 9.02, -5.1], [20.16, 6.48, -0.16], [20.57, 6.41, -2.76], [15.94, 9.08, -2.51], [18.25, 6.1, -4.48], [18.32, 9.46, -0.86], [18.75, 8.64, -3.45], [17.79, 6.87, -1.85], [15.75, 5.34, 4.04], [19.05, 10.1, 1.04], [18.64, 7.93, 3.63], [16.23, 7.44, 1.47], [15.56, 8.94, 0.07], [19.27, 6.47, 5.03], [19.72, 6.41, 2.43], [15.17, 9.01, 2.66], [17.39, 6.0, 0.74], [17.42, 9.39, 4.36], [17.91, 8.58, 1.74], [16.97, 6.8, 3.29], [14.85, 5.4, 9.21], [18.14, 10.03, 6.26], [17.52, 7.75, 8.94], [15.29, 7.48, 6.57], [14.64, 9.0, 5.23], [18.5, 6.48, 10.27], [18.82, 6.37, 7.65], [14.27, 9.05, 7.86], [16.55, 6.1, 5.77], [16.62, 9.45, 9.59], [16.94, 8.6, 7.0], [16.13, 6.54, 8.16], [20.83, 5.36, 4.07], [24.06, 10.17, 1.01], [23.67, 7.96, 3.67], [21.27, 7.53, 1.46], [20.61, 9.0, 0.06], [24.38, 6.52, 5.07], [24.73, 6.46, 2.48], [20.2, 9.07, 2.68], [22.5, 6.08, 0.74], [22.53, 9.48, 4.37], [22.97, 8.64, 1.76], [21.97, 6.92, 3.39]]}}, "run_times": ["r²SCAN relaxation of the crystal's own cell in VASP (12 atoms): 1,256 s on 16 vCPUs (AMD EPYC).", "r²SCAN relaxation in VASP (192 atoms): 913 s on 32 vCPUs (AMD EPYC).", "a leg of a r²SCAN trajectory in VASP, 18 runs (192 atoms): 1,523 to 7,378 s each on 32 vCPUs (AMD EPYC, Intel Xeon).", "r²SCAN relaxation after a trajectory, in VASP (192 atoms): 1,029 s on 32 vCPUs (AMD EPYC).", "single points in VASP (r²SCAN, PBEsol, RPBE), 3 runs (192 atoms): 330 to 468 s each on 32 vCPUs (AMD EPYC, Intel Xeon).", "single point in VASP (r²SCAN), 4 runs (192 atoms): 449 to 1,182 s each on 32 vCPUs (AMD EPYC, Intel Xeon).", "single points in VASP (r²SCAN, HSE06), 3 runs (192 atoms): 2,518 to 5,740 s each on 32 vCPUs (AMD EPYC, Intel Xeon).", "r²SCAN single point in VASP, with Bader's charges by critic2 (192 atoms): 284 s on 32 vCPUs (AMD EPYC)."]}